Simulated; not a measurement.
{"formula": "ScFe6Ge4", "space_group": "R-3m", "property": "surface energy and work function", "of": {"face": "(1 0 -1 1)", "termination": "half a plane of Sc, with FeGe at 0.52 Å beneath it as cut"}, "method": {"name": "r²SCAN on a slab", "program": "dft", "known_error": "In our r²SCAN tests on four faces of Fe and Ni, work functions were 0.25 to 1.0 eV too low, and Fe's mean surface energy matched measurement; other magnets' are untested."}, "notes": ["The slab was started in the crystal's magnetic order, and no other was tried at the face.", "The surface stress is rough: in our test on one face of a metal, it went from 0.8 to 1.9 N/m with the mesh and the thickness.", "The moments are sizes, for each element's outermost atoms, however deep those lie. Each is within a sphere whose radius is about 0.4 of its atom's shortest bond, so a change in that bond at the face changes the value by that alone.", "The cut leaves half of one plane on each side, and a face that ends in a whole plane can have very different values.", "The slab is bare and stoichiometric. A learned potential (PET-OMat) chose its cut and starting positions, from which r²SCAN relaxed it. A reconstruction may have been missed, and no other thickness was tried.", "The remaining notes are on the crystal's structure and ground state.", "r²SCAN can give a metal moments that are too large, or that the real one lacks, and can choose the wrong order."], "values": {"surface_energy_J_per_m2": 1.51, "work_function_eV": 3.87, "tensile_surface_stress_averaged_over_directions_N_per_m": 1.6, "outer_atoms_move_out_from_slab_middle_A": {"Sc": -0.26}, "moment_within_spheres_of_topmost_atoms_μB": {"Fe": 2.9}, "their_moment_within_spheres_in_the_crystal_μB": {"Fe": 2.71}}, "structure": {"cell": {"a": 5.095, "c": 19.977}, "sites": [["Sc", "3a", 0, 0, 0], ["Fe", "18h", 0.1623, 0.8377, 0.4368], ["Ge", "6c", 0, 0, 0.1306], ["Ge", "6c", 0, 0, 0.3329]], "relaxed_in": "r²SCAN", "starting_structure": "a calculated one from the Materials Cloud three-dimensional crystals database, as copied in the data set Massive Atomic Diversity", "slab": {"atoms": 66, "thickness_A": 12.9, "surface_cell": {"a": 5.09, "b": 13.64, "gamma": 90.0}}}, "ground_state": {"method": "r²SCAN", "program": "dft", "energy_above_hull_meV_per_atom": 0, "magnetic_order": "antiferromagnetic"}, "notes_on_the_results": {"notes": ["The cut breaks 23.0 Fe–Ge (2.49 to 2.60 Å), 17.3 Sc–Fe (3.28 Å), 11.5 Fe–Fe (2.61 Å) and 11.5 Sc–Ge (2.61 to 2.94 Å) bonds per nm², for the two new faces together.", "Another cut of this face gives 1.53 J/m², as the mean of its two sides."]}, "run_times": {"this_property": ["The learned potential PET-OMat, first guess at the structure, which DFT may not use (22 atoms): 9 s on 4 vCPUs (Intel Xeon).", "The learned potential PET-OMat, screening and relaxations of candidate slabs, 3 runs (at most 96 atoms): from 40 s (1 face) to 2.0 min (7 faces) on 16 vCPUs (AMD EPYC), summing to 4.2 min.", "r²SCAN relaxation in a fixed cell, 5 runs (spin-polarised, cell with vacuum): from 25 s (22 atoms, 64 k-points, 4 steps) to 6.4 min (66 atoms, 24 k-points, 6 steps) on 16 vCPUs (AMD EPYC), summing to 19 min.", "r²SCAN single point, 9 runs (spin-polarised): from 34 s (22 atoms, 121 k-points, cell with vacuum) to 6.1 min (44 atoms, 385 k-points) on 16 vCPUs (AMD EPYC), summing to 27 min.", "Together these used 13 vCPU-hours.", "These runs were for 5 cuts of its faces together."]}}